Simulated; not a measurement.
{"material": "amorphous Si₇₂H₂₂N₆ at 1.981 g/cm³", "family": "covalent amorphous films", "design": {"base": "Si", "second": "H", "second_percent": 22, "third": "N", "third_percent": 6, "fourth": null, "fourth_percent": 0, "packing": 87}, "nominal_atomic_percent": {"H": 22.0, "N": 6.0, "Si": 72.0}, "method": "One cell of this glass, which learned potentials quenched from the melt and DFT then relaxed. One cell's values scatter about the glass's. Springs hindered gas molecules from forming while it was hot, and where there is Si they also hinder any O from bonding to C or H. The density is an input. So fast a quench leaves far more dangling bonds than a real film has, and the composition may really crystallise or unmix. VASP then calculated the cells in r²SCAN+rVV10 at one k-point, without spin. A learned potential proposes how the ions follow a strain or a field, and directions in which it slides are pinned. That can leave one cell's modulus a fifth too high. The moduli are Voigt's averages, an upper bound. Neighbours are counted within 0.4 Å of the sum of their covalent radii but not across four-membered rings, and their means are over the atoms other than hydrogen. The mean bond length averages each kind of bond's median, and leaves out bonds to hydrogen. The formation energy is from the elements' crystals and molecules, with no correction. The electrons' responses are plain r²SCAN's. The spectrum is of independent electrons on a finer mesh, with the empty bands raised by HSE06's shift. The index is at 633 nm, from ε∞ in a finite field, with that spectrum's dispersion.", "check_against_measurements": {"summary": "Against measurements on deposited films, at their measured densities, this method's mean error, and its root-mean-square error in a change, were: Young's modulus 15% high and 31% (9 cases, and 4 with no value); index 31% high and 76% (10 cases, and 7 with no value); dielectric constant κ 4% low and 23% (13 cases, and 1 with no value). Over amorphous materials of all sorts, they were 1% high and 2% for 50 bond lengths, and 1% high and 13% for 53 coordination numbers. The index did no better than predicting no change. No formation energy or thermal conductivity was compared.", "properties": {"Young's modulus": {"bar": "missed, with an error in a change of 31%, against a bar of 22% and 143% for predicting no change", "least_change_taken_as_resolved": "37%"}, "dielectric constant κ": {"bar": "missed, with an error in a change of 23%, against a bar of 15% and 40% for predicting no change", "least_change_taken_as_resolved": "27%"}, "mean bond length": {"bar": "missed, with an error in a change of 2.7% among films, against a bar of 2% and 22% for predicting no change", "least_change_taken_as_resolved": "4%"}, "mean coordination number": {"bar": "missed, with an error in a change of 13% (15% among films), against a bar of 10% and 69% for predicting no change", "least_change_taken_as_resolved": "17%"}}, "failed": {"refractive index": "an error in a change of 76%, against a bar of 3.5% and 18% for predicting no change"}}, "atoms_in_the_cell": {"H": 25, "N": 7, "Si": 83}, "density_g_per_cm3": 1.981, "youngs_modulus_gpa": 71.922, "mean_coordination": 3.922, "mean_bond_length_angstrom": 2.296, "formation_energy_ev_per_atom": 0.116, "pressure_gpa": -0.825, "bulk_modulus_gpa": 42.938, "shear_modulus_gpa": 29.456, "hse06_gap_between_levels_at_gamma_ev": 0.276, "failures": ["It gave no response to a field. Its gap in r²SCAN is under 0.25 eV, which is too narrow for a finite field."], "structure_from_the_learned_potential": {"cubic_cell_side_angstrom": 12.718, "positions_angstrom": {"H": [[10.568, 10.777, 11.329], [9.561, 5.956, 0.67], [11.548, 7.304, 0.756], [10.74, 8.47, 4.002], [0.985, 3.512, 4.299], [5.929, 4.754, 12.067], [5.753, 5.371, 1.618], [10.939, 5.548, 4.0], [0.73, 4.757, 1.97], [6.72, 9.4, 0.151], [6.326, 10.435, 2.203], [8.965, 3.82, 1.128], [4.945, 12.191, 11.47], [0.697, 10.492, 2.661], [10.345, 11.239, 1.836], [0.124, 10.283, 12.426], [5.031, 7.559, 2.133], [1.669, 8.696, 2.457], [3.147, 7.496, 12.291], [8.76, 3.939, 3.37], [6.842, 5.672, 10.666], [8.132, 5.976, 2.745], [3.041, 10.386, 1.591], [1.53, 6.534, 1.585], [7.027, 7.764, 3.825]], "N": [[6.668, 1.897, 6.618], [9.102, 2.723, 8.141], [3.753, 9.046, 10.2], [1.367, 8.657, 10.624], [2.01, 11.133, 8.928], [2.548, 11.097, 11.68], [8.953, 0.334, 6.793]], "Si": [[0.968, 6.829, 4.845], [8.898, 3.542, 4.804], [11.467, 11.503, 4.882], [6.963, 10.025, 11.534], [9.048, 10.351, 8.6], [11.358, 0.931, 10.349], [3.226, 3.492, 0.302], [6.828, 5.746, 7.635], [3.147, 7.767, 6.873], [2.834, 7.688, 10.851], [10.473, 2.916, 11.274], [9.872, 11.786, 10.468], [5.783, 11.439, 6.73], [8.405, 5.591, 5.89], [1.962, 7.286, 2.778], [12.709, 3.48, 5.418], [5.159, 11.842, 8.9], [5.82, 2.164, 1.405], [12.642, 5.633, 9.694], [9.226, 3.763, 9.437], [2.417, 5.638, 6.318], [5.325, 9.67, 9.866], [10.29, 7.517, 10.598], [3.595, 1.334, 4.465], [6.599, 8.072, 8.433], [1.035, 2.581, 7.359], [5.178, 2.603, 7.287], [1.117, 11.376, 12.646], [4.624, 6.639, 8.295], [10.429, 5.73, 9.039], [9.529, 2.505, 0.71], [7.792, 12.291, 11.546], [0.45, 0.757, 11.882], [0.415, 1.788, 1.354], [11.765, 5.641, 5.247], [5.611, 2.767, 9.646], [10.861, 2.288, 4.722], [12.094, 4.609, 11.789], [11.05, 1.694, 2.369], [1.066, 8.687, 6.29], [2.355, 10.092, 10.289], [6.244, 9.17, 6.308], [3.188, 5.512, 9.773], [6.647, 11.2, 3.445], [1.95, 11.181, 2.243], [8.093, 11.541, 6.771], [4.3, 8.624, 5.058], [7.352, 6.321, 3.957], [8.285, 8.711, 10.083], [5.292, 5.166, 4.15], [10.28, 6.521, 6.874], [10.743, 6.401, 12.603], [0.935, 3.949, 0.748], [4.215, 7.08, 3.289], [5.314, 2.806, 3.668], [2.325, 1.365, 10.423], [7.086, 4.602, 9.656], [12.623, 7.977, 9.951], [2.182, 0.77, 2.619], [10.274, 8.86, 7.135], [2.974, 12.612, 8.675], [12.336, 9.165, 8.004], [1.031, 10.952, 5.645], [3.706, 1.248, 0.939], [5.381, 4.32, 0.646], [3.07, 1.466, 6.798], [10.377, 12.274, 2.927], [3.591, 3.34, 10.727], [3.534, 12.567, 11.753], [7.153, 2.023, 4.909], [4.817, 12.05, 4.679], [3.048, 10.605, 4.458], [7.975, 10.032, 4.984], [1.519, 4.734, 8.282], [8.085, 0.263, 3.204], [10.228, 9.526, 4.931], [0.564, 11.336, 7.952], [4.743, 4.847, 6.435], [7.785, 0.953, 0.92], [12.24, 0.82, 8.13], [6.769, 0.679, 9.649], [10.632, 0.529, 6.325], [8.048, 1.52, 7.723]]}}, "structure_relaxed_by_dft": {"cubic_cell_side_angstrom": 12.718, "positions_angstrom": {"H": [[10.631, 10.756, 11.302], [9.546, 5.831, 0.624], [11.491, 7.233, 0.838], [10.783, 8.445, 4.026], [1.022, 3.578, 4.319], [5.944, 4.77, 12.083], [5.791, 5.302, 1.658], [10.923, 5.578, 4.023], [0.768, 4.826, 1.927], [6.695, 9.406, 0.156], [6.303, 10.412, 2.229], [8.925, 3.822, 1.12], [4.92, 12.177, 11.409], [0.641, 10.501, 2.709], [10.369, 11.277, 1.815], [0.064, 10.336, 12.282], [4.99, 7.496, 2.096], [1.681, 8.747, 2.661], [3.16, 7.518, 12.314], [8.744, 3.92, 3.366], [6.788, 5.719, 10.65], [8.14, 5.929, 2.723], [2.941, 10.277, 1.559], [1.372, 6.65, 1.635], [7.029, 7.749, 3.78]], "N": [[6.673, 1.88, 6.633], [9.092, 2.768, 8.119], [3.759, 9.058, 10.188], [1.38, 8.668, 10.601], [2.015, 11.151, 8.892], [2.534, 11.115, 11.652], [8.955, 0.346, 6.786]], "Si": [[0.989, 6.808, 4.919], [8.893, 3.532, 4.805], [11.488, 11.499, 4.865], [6.977, 10.019, 11.544], [9.082, 10.355, 8.596], [11.337, 0.949, 10.322], [3.243, 3.479, 0.312], [6.786, 5.756, 7.638], [3.175, 7.835, 6.88], [2.842, 7.706, 10.869], [10.46, 2.925, 11.282], [9.905, 11.766, 10.463], [5.802, 11.443, 6.729], [8.378, 5.588, 5.893], [1.92, 7.303, 2.84], [0.016, 3.52, 5.431], [5.167, 11.855, 8.897], [5.832, 2.117, 1.396], [12.639, 5.662, 9.677], [9.21, 3.782, 9.446], [2.474, 5.674, 6.385], [5.326, 9.695, 9.893], [10.295, 7.508, 10.63], [3.597, 1.325, 4.441], [6.619, 8.096, 8.446], [1.049, 2.584, 7.373], [5.179, 2.584, 7.295], [1.073, 11.388, 12.604], [4.605, 6.681, 8.311], [10.418, 5.737, 9.063], [9.525, 2.515, 0.723], [7.82, 12.275, 11.558], [0.431, 0.783, 11.844], [0.441, 1.808, 1.33], [11.744, 5.66, 5.278], [5.622, 2.757, 9.654], [10.888, 2.31, 4.726], [12.117, 4.604, 11.76], [11.072, 1.728, 2.366], [1.084, 8.7, 6.333], [2.353, 10.112, 10.257], [6.265, 9.15, 6.28], [3.188, 5.506, 9.794], [6.634, 11.181, 3.465], [1.865, 11.148, 2.148], [8.11, 11.537, 6.771], [4.334, 8.608, 5.014], [7.36, 6.308, 3.928], [8.309, 8.72, 10.091], [5.298, 5.127, 4.131], [10.247, 6.53, 6.906], [10.734, 6.352, 12.62], [0.965, 3.978, 0.727], [4.191, 7.034, 3.271], [5.346, 2.766, 3.66], [2.307, 1.39, 10.403], [7.06, 4.622, 9.676], [12.603, 7.999, 9.976], [2.187, 0.72, 2.595], [10.27, 8.862, 7.13], [2.983, 12.63, 8.67], [12.33, 9.175, 8.022], [1.037, 10.953, 5.62], [3.711, 1.229, 0.922], [5.406, 4.283, 0.652], [3.074, 1.45, 6.786], [10.408, 12.296, 2.92], [3.609, 3.332, 10.729], [3.519, 12.574, 11.736], [7.178, 1.988, 4.919], [4.797, 12.027, 4.701], [3.053, 10.565, 4.421], [8.008, 10.034, 4.986], [1.521, 4.734, 8.297], [8.099, 0.236, 3.219], [10.257, 9.524, 4.921], [0.554, 11.348, 7.923], [4.736, 4.801, 6.419], [7.809, 0.926, 0.93], [12.235, 0.831, 8.117], [6.797, 0.672, 9.659], [10.642, 0.533, 6.312], [8.058, 1.53, 7.736]]}}, "run_times": ["melt and quenches on learned NEPs in LAMMPS, and an anneal on PET-MAD-S 1.6, 6 runs (115 to 121 atoms): 4,624 to 5,620 s each on 4 vCPUs (AMD EPYC, Intel Xeon).", "r²SCAN+rVV10 relaxation in VASP, 6 runs (115 to 121 atoms): 494 to 1,810 s each on 16 vCPUs (AMD EPYC, Intel Xeon).", "r²SCAN response to a field in VASP, with no result, 2 runs: 69 to 113 s each on 16 vCPUs (Intel Xeon).", "r²SCAN+rVV10 elastic constants in VASP, 6 runs (115 to 121 atoms): 899 to 2,186 s each on 16 vCPUs (AMD EPYC, Intel Xeon).", "HSE06 levels in VASP, 4 runs (115 to 121 atoms): 80 to 1,354 s each on 16 vCPUs (AMD EPYC).", "r²SCAN optical spectrum in VASP, 4 runs (115 to 121 atoms): 634 to 1,007 s each on 16 vCPUs (AMD EPYC).", "r²SCAN response to a field in VASP, 2 runs (115 to 121 atoms): 2,473 to 3,291 s each on 16 vCPUs (AMD EPYC).", "r²SCAN+rVV10 force constants in VASP, 2 runs (115 to 121 atoms): 922 to 1,337 s each on 16 vCPUs (AMD EPYC)."]}